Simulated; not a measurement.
{"formula": "SrNi2Ir", "space_group": "Pmmn", "property": "Bader charges", "method": {"name": "r²SCAN, with Bader's analysis of the density", "program": "our DFT code", "known_error": "In our tests on over 100 crystals, our DFT code's and VASP's mean charges of an element differed by 0.01 e in the median, and by about 0.3 e at most, in perchlorates, where our DFT code's match a calculation with all the electrons."}, "notes": ["A Bader charge is not an oxidation state: in a salt it's usually smaller, and in an alloy it also counts how the atoms share the space.", "Our own script averages the atoms' charges, and gives any maximum of the density on a bond between two like atoms of a non-metal or metalloid to those atoms.", "Electrons between the atoms, as in an electride, count as an atom's unless the density has a maximum there.", "The values leave out spin–orbit coupling."], "caution": "The crystal's structure or ground state is in some doubt; see the notes after the results.", "values": {"mean_charges_e": {"Sr": 1.4, "Ni": -0.21, "Ir": -0.97}, "mean_basin_volumes_Å3": {"Sr": 20.1, "Ni": 15.7, "Ir": 26.4}}, "structure": {"origin_choice": 2, "cell": {"a": 4.155, "b": 6.888, "c": 5.447}, "sites": [["Sr", "2a", 0.25, 0.25, 0.096], ["Ni", "4e", 0.25, 0.0681, 0.5821], ["Ir", "2b", 0.25, 0.75, 0.4113]], "relaxed_in": "r²SCAN", "starting_structure": "a calculated one from the Alexandria database"}, "ground_state": {"method": "r²SCAN", "program": "our DFT code", "energy_above_hull_meV_per_atom": 44, "magnetic_order": "none"}, "notes_on_the_results": {"notes": ["The remaining notes are on the crystal's structure and ground state.", "Another structure of this formula, one from Alexandria in space group R-3m, lies 21 meV per atom below the crystal."]}, "run_times": {"this_property": ["Our DFT code, r²SCAN single point with Bader charges (8 atoms, 576 k-points): 28 s on 4 vCPUs (AMD EPYC)."]}}